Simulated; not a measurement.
{"material": "AgTaO₃/KNbO₃ on KNbO₃(001)", "family": "junctions of perovskite oxides", "design": {"substrate": "KNbO3", "face": "001", "first": "AgTaO3", "second": "KNbO3"}, "junction": "AgTaO₃/KNbO₃ on KNbO₃(001)", "structure": "perovskite", "substrate": "KNbO₃", "face": "(001)", "method": {"program": "dft", "version": "0.2.0 for most permittivities and relaxations of superlattices", "settings": "PAW at 520 eV. Each layer is relaxed in r²SCAN as a strained bulk crystal. Its band edges are those of a dielectric-dependent hybrid, which is PBE0 with its share of exact exchange set once to the inverse of the layer's electronic permittivity in r²SCAN. r²SCAN adds the shifts from a finer k-mesh and from spin–orbit coupling. The potentials at the atoms of an r²SCAN superlattice line up the two layers, whose middles are held while the interfaces relax, and the barriers are the mean of its two interfaces'."}, "check_against_measurements": {"summary": "The barrier for holes was compared with five measured junctions (Schafranek et al., 2011; Treske et al., 2015; Baniecki et al., 2017; Kim et al., 2019; Hoffmann et al., 2026), which are too few for a verdict. Two of the five are photoemission values that their authors think 0.3 and 0.4 eV too small, and two more junctions were left out since laboratories disagree. Its mean error was 0.58 eV in a value, more than the measured values' mean size of 0.34 eV, and 0.43 eV in a change between two junctions, which beats predicting no change (0.73 eV) only through one of the five. Two barriers calculated as 1.1 eV were measured as 0.16 and 0.30 eV, and one calculated as −0.54 eV as 0.15 eV. HSE06, which hadn't been chosen beforehand, did better on the same five, with 0.37 eV in a value and 0.16 eV in a change. The barrier for electrons did worse than predicting no change, with a mean error of 1.2 eV on six junctions, whose values were derived from valence offsets and gaps, or from tunnelling fits that their authors call underestimates (Kim et al., 2017 and 2019; Cho et al., 2021). Alloys and the gaps are unchecked.", "properties": {"barrier for holes": {"bar": "missed, with too few cases, an error in a change of 0.43 eV, against a bar of 0.35 and 0.73 for predicting no change, and an error in a value of 0.58 eV, against a bar of 0.17", "least_change_taken_as_resolved": "0.75 eV"}}, "failed": {"barrier for electrons": "an error in a change of 0.83 eV, against a bar of 0.13 and 0.27 for predicting no change"}}, "warnings": "An alloy is one small ordered cell, the interfaces are undoped, and the atoms don't vibrate. Whether a layer could be grown, or would relax its strain, separate or take another structure, is untested. Each bulk layer keeps a centre of inversion, so a ferroelectric is calculated unpolarised. The superlattice's free planes can polarise. In five junctions with a titanate, barring their moves in the plane changed the r²SCAN line-up by up to 0.05 eV. Relaxed in the DFT code's r²SCAN, eleven alloys' lattice constants lay from 0.1% below to 0.8% above the interpolated ones, so an alloy's strains can be out by that much. Two B cations in equal amounts are in rock-salt order, whose gap may be far from a random alloy's. The layers share an AO plane at one interface and a BO₂ plane at the other, and the barriers are the mean of the two. Those planes leave no charge even where the cations' valences differ, so any electron gas is left out.", "definitions": "The barrier for electrons is the second layer's conduction edge less the first's, and that for holes is the first's valence edge less the second's. Of the four methods, the last is the result, and the only one that the check against measurements speaks of. The substrate only sets the lattice in the plane. Strain is positive under tension, against a lattice that in an alloy is interpolated linearly between calculated ones.", "barriers_from_the_first_layer_into_the_second_eV": {"r²SCAN": {"electrons": -0.719, "holes": 0.428}, "HSE06": {"electrons": -0.828, "holes": 0.366}, "dielectric-dependent hybrid": {"electrons": -0.796, "holes": 0.402}, "that hybrid with spin–orbit coupling": {"electrons": -0.818, "holes": 0.483}}, "calculated_alignment": "staggered (type II)", "layers": [{"material": "AgTaO₃", "is_an_ordered_model_of_an_alloy": false, "strains_along_the_cell_vectors_in_the_plane_percent": [1.76, 1.76], "principal_strains_in_the_plane_percent": [1.76, 1.76], "strain_along_the_growth_percent": -0.97, "mean_bonds_A": {"Ta–O": 2.002}, "mean_B_O_B_angles_degrees": {"in the plane": 166.0, "across the plane": 158.9}, "electronic_permittivity_r2scan": 5.93, "share_of_exact_exchange": 0.169, "orbitals_of_the_edges_r2scan": {"valence": {"O 2p": 0.608, "Ag 4d": 0.392}, "conduction": {"Ta 5d": 0.999}}, "gap_eV": {"r²SCAN": 2.237, "HSE06": 3.291, "dielectric-dependent hybrid": 3.328, "that hybrid with spin–orbit coupling": 3.225}, "structure_before_relaxing_A": {"symbols": ["O", "O", "O", "O", "O", "O", "O", "O", "O", "O", "O", "O", "Ta", "Ta", "Ta", "Ta", "Ag", "Ag", "Ag", "Ag"], "cell": [[5.652, 0.0, 0.0], [0.0, 5.652, 0.0], [0.0, 0.0, 7.772006]], "positions": [[1.2717, 1.5543, -0.194314], [4.0977, 1.2717, 0.194314], [1.5543, 4.3803, -0.194314], [4.3803, 4.0977, 0.194314], [0.28258, 0.0, 1.943002], [2.54342, 2.826, 1.943002], [1.2717, 1.5543, 4.080317], [4.0977, 1.2717, 3.691689], [1.5543, 4.3803, 4.080317], [4.3803, 4.0977, 3.691689], [-0.28258, 0.0, 5.829005], [3.10858, 2.826, 5.829005], [0.0, 0.0, 0.0], [2.826, 2.826, 0.0], [0.0, 0.0, 3.886003], [2.826, 2.826, 3.886003], [2.826, 0.0, 1.943002], [0.0, 2.826, 1.943002], [2.826, 0.0, 5.829005], [0.0, 2.826, 5.829005]]}, "structure_after_relaxing_A": {"symbols": ["O", "O", "O", "O", "O", "O", "O", "O", "O", "O", "O", "O", "Ta", "Ta", "Ta", "Ta", "Ag", "Ag", "Ag", "Ag"], "cell": [[5.652, 0.0, 0.0], [0.0, 5.652, 0.0], [0.0, 0.0, 7.778109]], "positions": [[1.412521, 1.413412, 7.532223], [4.238521, 1.412588, 0.245887], [1.413479, 4.239412, 7.532223], [4.239479, 4.238588, 0.245887], [0.361447, 0.000245, 1.944527], [2.464553, 2.826245, 1.944527], [1.412521, 1.413412, 4.134941], [4.238521, 1.412588, 3.643168], [1.413479, 4.239412, 4.134941], [4.239479, 4.238588, 3.643168], [5.290553, -0.000245, 5.833582], [3.187447, 2.825755, 5.833582], [0.0, 0.0, -0.0], [2.826, 2.826, -0.0], [0.0, 0.0, 3.889055], [2.826, 2.826, 3.889055], [2.845506, 0.000226, 1.944527], [-0.019506, 2.826226, 1.944527], [2.806494, -0.000226, 5.833582], [0.019506, 2.825774, 5.833582]]}}, {"material": "KNbO₃", "is_an_ordered_model_of_an_alloy": false, "strains_along_the_cell_vectors_in_the_plane_percent": [0.0, 0.0], "principal_strains_in_the_plane_percent": [0.0, 0.0], "strain_along_the_growth_percent": 0.0, "mean_bonds_A": {"Nb–O": 1.998}, "mean_B_O_B_angles_degrees": {"in the plane": 180.0, "across the plane": 180.0}, "electronic_permittivity_r2scan": 5.73, "share_of_exact_exchange": 0.174, "orbitals_of_the_edges_r2scan": {"valence": {"O 2p": 1.0}, "conduction": {"Nb 4d": 1.0}}, "gap_eV": {"r²SCAN": 1.947, "HSE06": 2.828, "dielectric-dependent hybrid": 2.934, "that hybrid with spin–orbit coupling": 2.889}, "structure_before_relaxing_A": {"symbols": ["O", "O", "O", "O", "O", "O", "O", "O", "O", "O", "O", "O", "Nb", "Nb", "Nb", "Nb", "K", "K", "K", "K"], "cell": [[5.652, 0.0, 0.0], [0.0, 5.652, 0.0], [0.0, 0.0, 7.992]], "positions": [[1.2717, 1.5543, -0.199828], [4.0977, 1.2717, 0.199828], [1.5543, 4.3803, -0.199828], [4.3803, 4.0977, 0.199828], [0.28256, 0.0, 1.998], [2.54344, 2.826, 1.998], [1.2717, 1.5543, 4.195828], [4.0977, 1.2717, 3.796172], [1.5543, 4.3803, 4.195828], [4.3803, 4.0977, 3.796172], [-0.28256, 0.0, 5.994], [3.10856, 2.826, 5.994], [0.0, 0.0, 0.0], [2.826, 2.826, 0.0], [0.0, 0.0, 3.996], [2.826, 2.826, 3.996], [2.826, 0.0, 1.998], [0.0, 2.826, 1.998], [2.826, 0.0, 5.994], [0.0, 2.826, 5.994]]}, "structure_after_relaxing_A": {"symbols": ["O", "O", "O", "O", "O", "O", "O", "O", "O", "O", "O", "O", "Nb", "Nb", "Nb", "Nb", "K", "K", "K", "K"], "cell": [[5.652, 0.0, 0.0], [0.0, 5.652, 0.0], [0.0, 0.0, 7.992261]], "positions": [[1.413109, 1.412932, 7.992041], [4.239109, 1.413068, 0.00022], [1.412891, 4.238932, 7.992041], [4.238891, 4.239068, 0.00022], [-0.000508, -0.000347, 1.998065], [2.826508, 2.825653, 1.998065], [1.413109, 1.412932, 3.99635], [4.239109, 1.413068, 3.99591], [1.412891, 4.238932, 3.99635], [4.238891, 4.239068, 3.99591], [5.652508, 0.000347, 5.994196], [2.825492, 2.826347, 5.994196], [0.0, -0.0, 0.0], [2.826, 2.826, 0.0], [0.0, -0.0, 3.99613], [2.826, 2.826, 3.99613], [2.825328, -0.000307, 1.998065], [0.000672, 2.825693, 1.998065], [2.826672, 0.000307, 5.994196], [-0.000672, 2.826307, 5.994196]]}}], "superlattice": {"thicknesses_A": {"AgTaO₃": 21.4, "KNbO₃": 26.0}, "atoms_held": [1, 3, 6, 8, 11, 14, 17, 20, 23, 26, 29, 31, 34, 36, 39, 42, 45, 48, 51, 53, 56, 59, 63, 66, 70, 73, 76, 79, 82, 85, 89, 92, 95, 98, 102, 105, 108, 111, 115, 118], "structure_before_relaxing_A": {"symbols": ["O", "O", "O", "O", "O", "O", "O", "O", "O", "O", "O", "O", "O", "O", "O", "O", "O", "O", "O", "O", "O", "O", "O", "O", "O", "O", "O", "O", "O", "O", "O", "O", "O", "Ta", "Ta", "Ta", "Ta", "Ta", "Ta", "Ta", "Ta", "Ta", "Ta", "Ta", "Ag", "Ag", "Ag", "Ag", "Ag", "Ag", "Ag", "Ag", "Ag", "Ag", "Ag", "O", "O", "O", "O", "O", "O", "O", "O", "O", "O", "O", "O", "O", "O", "O", "O", "O", "O", "O", "O", "O", "O", "O", "O", "O", "O", "O", "O", "O", "O", "O", "O", "O", "O", "O", "O", "O", "O", "O", "Nb", "Nb", "Nb", "Nb", "Nb", "Nb", "Nb", "Nb", "Nb", "Nb", "Nb", "Nb", "Nb", "K", "K", "K", "K", "K", "K", "K", "K", "K", "K", "K", "K", "K"], "cell": [[5.652, 0.0, 0.0], [0.0, 5.652, 0.0], [0.0, 0.0, 47.364648]], "positions": [[1.412521, 1.413412, 47.118762], [1.412521, 1.413412, 7.532223], [1.412521, 1.413412, 15.310332], [4.238521, 1.412588, 8.023996], [4.238521, 1.412588, 15.802105], [1.413479, 4.239412, 47.118762], [1.413479, 4.239412, 7.532223], [1.413479, 4.239412, 15.310332], [4.239479, 4.238588, 8.023996], [4.239479, 4.238588, 15.802105], [0.361447, 0.000245, 1.944527], [0.361447, 0.000245, 9.722636], [0.361447, 0.000245, 17.500745], [2.464553, 2.826245, 1.944527], [2.464553, 2.826245, 9.722636], [2.464553, 2.826245, 17.500745], [1.412521, 1.413412, 4.134941], [1.412521, 1.413412, 11.91305], [1.412521, 1.413412, 19.691159], [4.238521, 1.412588, 3.643168], [4.238521, 1.412588, 11.421277], [4.238521, 1.412588, 19.199386], [1.413479, 4.239412, 4.134941], [1.413479, 4.239412, 11.91305], [1.413479, 4.239412, 19.691159], [4.239479, 4.238588, 3.643168], [4.239479, 4.238588, 11.421277], [4.239479, 4.238588, 19.199386], [5.290553, 5.651755, 5.833582], [5.290553, 5.651755, 13.611691], [3.187447, 2.825755, 5.833582], [3.187447, 2.825755, 13.611691], [3.187447, 2.825755, 21.3898], [-0.0, -0.0, -0.0], [-0.0, -0.0, 7.778109], [-0.0, -0.0, 15.556218], [2.826, 2.826, 7.778109], [2.826, 2.826, 15.556218], [-0.0, -0.0, 3.889055], [-0.0, -0.0, 11.667164], [-0.0, -0.0, 19.445273], [2.826, 2.826, 3.889055], [2.826, 2.826, 11.667164], [2.826, 2.826, 19.445273], [2.845506, 0.000226, 1.944527], [2.845506, 0.000226, 9.722636], [2.845506, 0.000226, 17.500745], [5.632494, 2.826226, 1.944527], [5.632494, 2.826226, 9.722636], [5.632494, 2.826226, 17.500745], [2.806494, 5.651774, 5.833582], [2.806494, 5.651774, 13.611691], [0.019506, 2.825774, 5.833582], [0.019506, 2.825774, 13.611691], [0.019506, 2.825774, 21.3898], [1.413109, 1.412932, 23.387645], [1.413109, 1.412932, 31.379906], [1.413109, 1.412932, 39.372167], [4.239109, 1.413068, 23.388085], [4.239109, 1.413068, 31.380346], [4.239109, 1.413068, 39.372607], [4.239109, 1.413068, 0.00022], [1.412891, 4.238932, 23.387645], [1.412891, 4.238932, 31.379906], [1.412891, 4.238932, 39.372167], [4.238891, 4.239068, 23.388085], [4.238891, 4.239068, 31.380346], [4.238891, 4.239068, 39.372607], [4.238891, 4.239068, 0.00022], [5.651492, 5.651653, 25.38593], [5.651492, 5.651653, 33.378191], [5.651492, 5.651653, 41.370452], [2.826508, 2.825653, 25.38593], [2.826508, 2.825653, 33.378191], [2.826508, 2.825653, 41.370452], [1.413109, 1.412932, 27.384215], [1.413109, 1.412932, 35.376476], [1.413109, 1.412932, 43.368737], [4.239109, 1.413068, 27.383775], [4.239109, 1.413068, 35.376036], [4.239109, 1.413068, 43.368297], [1.412891, 4.238932, 27.384215], [1.412891, 4.238932, 35.376476], [1.412891, 4.238932, 43.368737], [4.238891, 4.239068, 27.383775], [4.238891, 4.239068, 35.376036], [4.238891, 4.239068, 43.368297], [0.000508, 0.000347, 21.3898], [0.000508, 0.000347, 29.382061], [0.000508, 0.000347, 37.374322], [0.000508, 0.000347, 45.366583], [2.825492, 2.826347, 29.382061], [2.825492, 2.826347, 37.374322], [2.825492, 2.826347, 45.366583], [-0.0, -0.0, 23.387865], [-0.0, -0.0, 31.380126], [-0.0, -0.0, 39.372387], [2.826, 2.826, 23.387865], [2.826, 2.826, 31.380126], [2.826, 2.826, 39.372387], [2.826, 2.826, 0.0], [-0.0, -0.0, 27.383995], [-0.0, -0.0, 35.376256], [-0.0, -0.0, 43.368517], [2.826, 2.826, 27.383995], [2.826, 2.826, 35.376256], [2.826, 2.826, 43.368517], [2.825328, 5.651693, 25.38593], [2.825328, 5.651693, 33.378191], [2.825328, 5.651693, 41.370452], [0.000672, 2.825693, 25.38593], [0.000672, 2.825693, 33.378191], [0.000672, 2.825693, 41.370452], [2.826672, 0.000307, 21.3898], [2.826672, 0.000307, 29.382061], [2.826672, 0.000307, 37.374322], [2.826672, 0.000307, 45.366583], [5.651328, 2.826307, 29.382061], [5.651328, 2.826307, 37.374322], [5.651328, 2.826307, 45.366583]]}, "structure_after_relaxing_A": {"symbols": ["O", "O", "O", "O", "O", "O", "O", "O", "O", "O", "O", "O", "O", "O", "O", "O", "O", "O", "O", "O", "O", "O", "O", "O", "O", "O", "O", "O", "O", "O", "O", "O", "O", "Ta", "Ta", "Ta", "Ta", "Ta", "Ta", "Ta", "Ta", "Ta", "Ta", "Ta", "Ag", "Ag", "Ag", "Ag", "Ag", "Ag", "Ag", "Ag", "Ag", "Ag", "Ag", "O", "O", "O", "O", "O", "O", "O", "O", "O", "O", "O", "O", "O", "O", "O", "O", "O", "O", "O", "O", "O", "O", "O", "O", "O", "O", "O", "O", "O", "O", "O", "O", "O", "O", "O", "O", "O", "O", "O", "Nb", "Nb", "Nb", "Nb", "Nb", "Nb", "Nb", "Nb", "Nb", "Nb", "Nb", "Nb", "Nb", "K", "K", "K", "K", "K", "K", "K", "K", "K", "K", "K", "K", "K"], "cell": [[5.652, 0.0, 0.0], [0.0, 5.652, 0.0], [0.0, 0.0, 47.364648]], "positions": [[1.437102, 1.423126, 47.238218], [1.412521, 1.413412, 7.532223], [1.4808, 1.335777, 15.324068], [4.238521, 1.412588, 8.023996], [4.315166, 1.485002, 15.790602], [1.42809, 4.263127, 47.231683], [1.413479, 4.239412, 7.532223], [1.346325, 4.170102, 15.325564], [4.239479, 4.238588, 8.023996], [4.168007, 4.303535, 15.793162], [0.283746, 0.023011, 1.945153], [0.361447, 0.000245, 9.722636], [0.323126, -0.022487, 17.503873], [2.561391, 2.86591, 1.95125], [2.464553, 2.826245, 9.722636], [2.546623, 2.80133, 17.493617], [1.332007, 1.524042, 4.105244], [1.412521, 1.413412, 11.91305], [1.36992, 1.420199, 19.611796], [4.150427, 1.302741, 3.664558], [4.238521, 1.412588, 11.421277], [4.19825, 1.369427, 19.301049], [1.542153, 4.349137, 4.113332], [1.413479, 4.239412, 11.91305], [1.387077, 4.211975, 19.607567], [4.377384, 4.131906, 3.671136], [4.239479, 4.238588, 11.421277], [4.217043, 4.226344, 19.301855], [5.308568, 5.642451, 5.831878], [5.290553, 5.651755, 13.611691], [3.178405, 2.815614, 5.839107], [3.187447, 2.825755, 13.611691], [3.024802, 2.811549, 21.42568], [-0.079841, 0.014583, -0.001447], [0.0, 0.0, 7.778109], [-0.122472, 0.005209, 15.575334], [2.826, 2.826, 7.778109], [2.710194, 2.818776, 15.534384], [0.139971, 0.010698, 3.909177], [0.0, 0.0, 11.667164], [-0.099292, -0.012874, 19.437188], [2.975707, 2.816906, 3.874286], [2.826, 2.826, 11.667164], [2.690896, 2.812948, 19.462442], [2.861799, -0.015417, 1.933519], [2.845506, 0.000226, 9.722636], [2.781663, -0.008872, 17.503507], [5.653748, 2.8306, 1.913072], [5.632494, 2.826226, 9.722636], [5.562355, 2.835294, 17.528498], [2.849702, 5.659013, 5.853097], [2.806494, 5.651774, 13.611691], [0.057691, 2.850891, 5.832042], [0.019506, 2.825774, 13.611691], [-0.103908, 2.813011, 21.420508], [1.42891, 1.40851, 23.350874], [1.413109, 1.412932, 31.379906], [1.450574, 1.415314, 39.36816], [4.2542, 1.393507, 23.45532], [4.239109, 1.413068, 31.380346], [4.277398, 1.418039, 39.376313], [4.268067, 1.442556, 0.094114], [1.428674, 4.220576, 23.351865], [1.412891, 4.238932, 31.379906], [1.450347, 4.244958, 39.367324], [4.252822, 4.23702, 23.456977], [4.238891, 4.239068, 31.380346], [4.277507, 4.242425, 39.376693], [4.258274, 4.263166, 0.090178], [5.703838, 5.643587, 25.399621], [5.651492, 5.651653, 33.378191], [5.664705, 5.65957, 41.372217], [2.814195, 2.816721, 25.385934], [2.826508, 2.825653, 33.378191], [2.809836, 2.834392, 41.36611], [1.44198, 1.410727, 27.400425], [1.413109, 1.412932, 35.376476], [1.369987, 1.425896, 43.387347], [4.266778, 1.404376, 27.378724], [4.239109, 1.413068, 35.376036], [4.198138, 1.422297, 43.341128], [1.442134, 4.229538, 27.399784], [1.412891, 4.238932, 35.376476], [1.370766, 4.250765, 43.389621], [4.266818, 4.23575, 27.378773], [4.238891, 4.239068, 35.376036], [4.198501, 4.252698, 43.341388], [-0.108443, -0.01764, 21.41398], [0.007447, -0.003292, 29.385536], [0.000508, 0.000347, 37.374322], [-0.071673, 0.018307, 45.369265], [2.842828, 2.822844, 29.384572], [2.825492, 2.826347, 37.374322], [2.881405, 2.84081, 45.355042], [-0.151987, -0.011051, 23.402451], [0.0, 0.0, 31.380126], [-0.113934, 0.004525, 39.372651], [2.685511, 2.815182, 23.396105], [2.826, 2.826, 31.380126], [2.709245, 2.830574, 39.371816], [2.699152, 2.839811, -0.017969], [-0.129935, -0.005733, 27.384419], [0.0, 0.0, 35.376256], [0.106991, 0.012002, 43.367819], [2.693117, 2.820225, 27.390031], [2.826, 2.826, 35.376256], [2.940352, 2.837677, 43.362606], [2.756837, 5.643715, 25.397007], [2.825328, 5.651693, 33.378191], [2.822777, 5.660151, 41.36763], [-0.067415, 2.817626, 25.392653], [0.000672, 2.825693, 33.378191], [-0.000421, 2.834407, 41.369851], [2.764963, -0.011499, 21.430977], [2.796358, -0.002831, 29.396067], [2.826672, 0.000307, 37.374322], [2.83391, 0.013805, 45.354043], [5.620578, 2.823223, 29.395082], [5.651328, 2.826307, 37.374322], [5.63981, 2.840348, 45.359422]]}}, "run_times": ["r²SCAN relaxation of a strained layer in the DFT code, 4 runs (20 atoms): 16 to 62 s each on 16 vCPUs (AMD EPYC, Intel Xeon).", "r²SCAN bands and permittivity of a strained layer in the DFT code, 2 runs (20 atoms): 66 to 78 s each on 16 vCPUs (AMD EPYC, Intel Xeon).", "r²SCAN, HSE06, dielectric-dependent hybrid and spin–orbit levels of a strained layer in the DFT code, 2 runs (20 atoms): 92 to 127 s each on 16 vCPUs (AMD EPYC).", "r²SCAN relaxation of the superlattice (120 atoms): 387 s on 16 vCPUs (AMD EPYC)."]}